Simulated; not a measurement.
{"formula": "Cu3FeSe4", "space_group": "Pmn2_1", "property": "magnetic ground state among collinear orders", "method": {"name": "r²SCAN", "program": "dft", "known_error": "On metals of V to Ni other than oxides and halides in our tests, it told rightly whether a magnet has a net moment or is an antiferromagnet in 82 of 96, made strong magnets' net moments 14% too large on average, and gave moments to 13 of 22 that have no magnetic order. Its competing phases and elements may have used any of our builds. Put on one zero, their energies agreed within 0.13 meV per atom in nine of ten, but about one magnetic run in fifty ended in another state."}, "notes": ["The moments are spins alone, and a site's is that within a sphere whose radius is about 0.4 of its atom's shortest bond.", "A label such as Cu1 counts that element's sites, in the structure's order.", "The polarisation is averaged over about 0.1 eV.", "Moments that are too large can reverse the polarisation's sign, as they do in iron.", "In our tests r²SCAN made most magnetic metals' net moments too large, a few by over half. A weak moment can be several times too large, and even a large one may not be real.", "Without a U, r²SCAN can turn an insulating sulfide or selenide with moments into a metal, as r²SCAN did GaV₄S₈ in our tests, though most such metals had no gap in HSE06 either."], "caution": "Some of these results are doubtful; see the notes after them.", "values": {"magnetic_order": "ferromagnetic", "kind_of_order_is_decided_in_this_method": true, "net_moment_μB_per_formula_unit": 3.09, "magnetisation_T": 0.22, "site_moments_μB": {"Cu1": -0.13, "Cu2": -0.13, "Fe": 3.34, "Se2": -0.04}, "spin_polarisation_at_fermi_level_percent": 75, "list_of_orders": [{"order": "parallel spins", "energy_meV_per_magnetic_atom": 0}, {"order": "spins opposed in 1/4 of the Fe–Fe pairs at 5.51 Å and none at 6.63 Å", "energy_meV_per_magnetic_atom": 75}, {"order": "spins opposed in half of the Fe–Fe pairs at 5.51 Å and none at 6.63 Å", "energy_meV_per_magnetic_atom": 88}, {"order": "spins opposed in none of the Fe–Fe pairs at 5.51 Å and all at 6.63 Å", "energy_meV_per_magnetic_atom": 97}, {"order": "spins opposed in all of the Fe–Fe pairs at 5.51 Å and all at 6.63 Å", "energy_meV_per_magnetic_atom": 99}]}, "structure": {"cell": {"a": 7.658, "b": 6.625, "c": 6.509}, "sites": [["Cu", "2a", 0, 0.1627, 0], ["Cu", "4b", 0.2498, 0.3309, 0.499], ["Fe", "2a", 0, 0.8301, 0.505], ["Se", "2a", 0, 0.1627, 0.6352], ["Se", "2a", 0, 0.8309, 0.1422], ["Se", "4b", 0.2511, 0.6653, 0.6347]], "relaxed_in": "r²SCAN", "starting_structure": "a calculated one from the Alexandria database"}, "ground_state": {"method": "r²SCAN", "program": "dft", "energy_above_hull_meV_per_atom": 31}, "notes_on_the_results": {"notes": ["By their coarse meshes of k-points, the list's energies can be several meV off.", "Another structure of this formula, one from Alexandria in space group P-43m, lies 27 meV per atom below the crystal.", "This is the lowest state found from ten collinear starts. The list's distances and energies, per Fe, are from rougher runs with fewer k-points, on the structure relaxed from parallel spins. With the two compared states relaxed and with the full k-points, the best other state of short period (spins opposed in half of the pairs at 5.51 Å and none at 6.63 Å) lies 92 meV per Fe higher. An order that turns over less often, as with two layers up and two down, or unevenly, as with one spin in four, lies closer to parallel spins, at +75 meV per Fe in the rougher runs, but isn't counted as the best other state. The list leaves out further states, from +115 up."]}}